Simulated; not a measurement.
{"series": "A film of a tetragonal (P4mm) perovskite-type crystal (001), 17 cation planes thick, ending in BO₂, at the polar bulk's lattice, between Al(001) electrodes", "what_changes": "the film", "about": "These values are gathered from the members' own records, and the series may have further members that aren't given here. A pair of members is compared in the methods that have both. The methods disagree on it if two put it in opposite orders, each by more than any stated margin, and it's otherwise too close to tell if one is within that margin. Signs are counted likewise. A percentage is null where the mean size is within the margin. Agreement between methods doesn't show that they're right.", "quantities": [{"quantity": "the electron barrier at the top electrode, with the polarisation pointing towards it, with HSE06's band edges, in eV", "methods_and_checks": ["Each is a shorted, periodic stack at 0 K, relaxed in r²SCAN+rVV10 in VASP from one domain, with interfaces that the learned potential PET-MAD proposed. The other methods are single points on that structure. The electrodes are strained onto the film, by amounts and in cells that can differ between members. An alloy is one ordered arrangement. A stack with an electrode of pure Fe, Co or Ni has collinear spin, and any other has no spin, even if it's magnetic. A barrier is the distance from the Fermi level to the film's band edge, extrapolated to its outermost cations along the straight line of the electrostatic potential at its middle's atoms, whose slope is the field. In a polar (001) fluorite that line is fitted with a tail from each face, which falls to 31% a plane, so its field is the one that the middle would have without the faces' distortions. The values with HSE06's edges are r²SCAN+rVV10's, moved by HSE06's shift of the edge in the film's bulk, so for one bulk their changes are r²SCAN+rVV10's own. These ideal interfaces miss our marks against measured ones, which are rough, oxidised and full of defects. Our 52 barriers with HSE06's edges are a mean of 0.6 eV (28%) off, counting three that we couldn't calculate as wholly wrong, and their changes between electrodes 0.47 eV (94%), with 71% of signs right. In GaN the Fermi level always came out too near the valence band, by up to 1.2 eV. In our own tests, HSE06 in the whole stack differed from its edges alone by a mean of 0.15 eV, and by up to 0.7 (25%). An electrode twice as thick moved two stacks' barriers by up to 0.07 eV (3%), and Quantum ESPRESSO matched VASP's PBEsol barriers to a mean of 0.01 eV (under 1%). Faces of nearly the same energy can have very different barriers, and the search can miss a lower one. Between HfO₂, Hf₀.₅Zr₀.₅O₂ and ZrO₂ on one electrode, beyond the usual shift between those films, 30% of the barriers differed by over 0.25 eV (14% of their mean), and the worst by 2.5 eV, which can reverse the change on switching. So such a difference may come from the face that was found, and not from the film or electrode."]}, {"quantity": "the electron barrier at the top electrode, with the polarisation pointing towards it, in eV", "methods_and_checks": ["Each is a shorted, periodic stack at 0 K, relaxed in r²SCAN+rVV10 in VASP from one domain, with interfaces that the learned potential PET-MAD proposed. The other methods are single points on that structure. The electrodes are strained onto the film, by amounts and in cells that can differ between members. An alloy is one ordered arrangement. A stack with an electrode of pure Fe, Co or Ni has collinear spin, and any other has no spin, even if it's magnetic. A barrier is the distance from the Fermi level to the film's band edge, extrapolated to its outermost cations along the straight line of the electrostatic potential at its middle's atoms, whose slope is the field. In a polar (001) fluorite that line is fitted with a tail from each face, which falls to 31% a plane, so its field is the one that the middle would have without the faces' distortions. These ideal interfaces miss our marks against measured ones, which are rough, oxidised and full of defects. Our 52 barriers with HSE06's edges are a mean of 0.6 eV (28%) off, counting three that we couldn't calculate as wholly wrong, and their changes between electrodes 0.47 eV (94%), with 71% of signs right. In GaN the Fermi level always came out too near the valence band, by up to 1.2 eV. In our own tests, HSE06 in the whole stack differed from its edges alone by a mean of 0.15 eV, and by up to 0.7 (25%). An electrode twice as thick moved two stacks' barriers by up to 0.07 eV (3%), and Quantum ESPRESSO matched VASP's PBEsol barriers to a mean of 0.01 eV (under 1%). Faces of nearly the same energy can have very different barriers, and the search can miss a lower one. Between HfO₂, Hf₀.₅Zr₀.₅O₂ and ZrO₂ on one electrode, beyond the usual shift between those films, 30% of the barriers differed by over 0.25 eV (14% of their mean), and the worst by 2.5 eV, which can reverse the change on switching. So such a difference may come from the face that was found, and not from the film or electrode."], "members": [{"member": "BaTiO₃", "note": "Its cell has 16 Å², with an electrode strained by up to 0%. It has doubts on the k-mesh. ", "PBEsol": -0.23}, {"member": "KNbO₃", "note": "Its cell has 16 Å², with an electrode strained by up to 0%. It has doubts on the k-mesh. ", "r²SCAN+rVV10": -0.34, "PBEsol": -0.37, "LDA": -0.37, "RPBE": -0.35, "TASK": -0.32}, {"member": "PbTiO₃", "note": "Its cell has 15 Å², with an electrode strained by up to 3%. It has doubts on the k-mesh and spin. ", "r²SCAN+rVV10": -0.31, "PBEsol": -0.34, "LDA": -0.35, "RPBE": -0.33, "TASK": -0.28}, {"member": "PbZr₀.₅Ti₀.₅O₃", "note": "Its cell has 32 Å², with an electrode strained by up to 0%. It has doubts on the k-mesh. ", "PBEsol": 0.47, "LDA": 0.41, "RPBE": 0.53, "TASK": 0.87}]}, {"quantity": "the electron barrier at the top electrode, with the polarisation pointing away from it, with HSE06's band edges, in eV", "methods_and_checks": ["Each is a shorted, periodic stack at 0 K, relaxed in r²SCAN+rVV10 in VASP from one domain, with interfaces that the learned potential PET-MAD proposed. The other methods are single points on that structure. The electrodes are strained onto the film, by amounts and in cells that can differ between members. An alloy is one ordered arrangement. A stack with an electrode of pure Fe, Co or Ni has collinear spin, and any other has no spin, even if it's magnetic. A barrier is the distance from the Fermi level to the film's band edge, extrapolated to its outermost cations along the straight line of the electrostatic potential at its middle's atoms, whose slope is the field. In a polar (001) fluorite that line is fitted with a tail from each face, which falls to 31% a plane, so its field is the one that the middle would have without the faces' distortions. The values with HSE06's edges are r²SCAN+rVV10's, moved by HSE06's shift of the edge in the film's bulk, so for one bulk their changes are r²SCAN+rVV10's own. These ideal interfaces miss our marks against measured ones, which are rough, oxidised and full of defects. Our 52 barriers with HSE06's edges are a mean of 0.6 eV (28%) off, counting three that we couldn't calculate as wholly wrong, and their changes between electrodes 0.47 eV (94%), with 71% of signs right. In GaN the Fermi level always came out too near the valence band, by up to 1.2 eV. In our own tests, HSE06 in the whole stack differed from its edges alone by a mean of 0.15 eV, and by up to 0.7 (25%). An electrode twice as thick moved two stacks' barriers by up to 0.07 eV (3%), and Quantum ESPRESSO matched VASP's PBEsol barriers to a mean of 0.01 eV (under 1%). Faces of nearly the same energy can have very different barriers, and the search can miss a lower one. Between HfO₂, Hf₀.₅Zr₀.₅O₂ and ZrO₂ on one electrode, beyond the usual shift between those films, 30% of the barriers differed by over 0.25 eV (14% of their mean), and the worst by 2.5 eV, which can reverse the change on switching. So such a difference may come from the face that was found, and not from the film or electrode."]}, {"quantity": "the electron barrier at the top electrode, with the polarisation pointing away from it, in eV", "methods_and_checks": ["Each is a shorted, periodic stack at 0 K, relaxed in r²SCAN+rVV10 in VASP from one domain, with interfaces that the learned potential PET-MAD proposed. The other methods are single points on that structure. The electrodes are strained onto the film, by amounts and in cells that can differ between members. An alloy is one ordered arrangement. A stack with an electrode of pure Fe, Co or Ni has collinear spin, and any other has no spin, even if it's magnetic. A barrier is the distance from the Fermi level to the film's band edge, extrapolated to its outermost cations along the straight line of the electrostatic potential at its middle's atoms, whose slope is the field. In a polar (001) fluorite that line is fitted with a tail from each face, which falls to 31% a plane, so its field is the one that the middle would have without the faces' distortions. These ideal interfaces miss our marks against measured ones, which are rough, oxidised and full of defects. Our 52 barriers with HSE06's edges are a mean of 0.6 eV (28%) off, counting three that we couldn't calculate as wholly wrong, and their changes between electrodes 0.47 eV (94%), with 71% of signs right. In GaN the Fermi level always came out too near the valence band, by up to 1.2 eV. In our own tests, HSE06 in the whole stack differed from its edges alone by a mean of 0.15 eV, and by up to 0.7 (25%). An electrode twice as thick moved two stacks' barriers by up to 0.07 eV (3%), and Quantum ESPRESSO matched VASP's PBEsol barriers to a mean of 0.01 eV (under 1%). Faces of nearly the same energy can have very different barriers, and the search can miss a lower one. Between HfO₂, Hf₀.₅Zr₀.₅O₂ and ZrO₂ on one electrode, beyond the usual shift between those films, 30% of the barriers differed by over 0.25 eV (14% of their mean), and the worst by 2.5 eV, which can reverse the change on switching. So such a difference may come from the face that was found, and not from the film or electrode."]}, {"quantity": "the upward polarisation in the film's middle, as a share of the bulk's at the same strain, after relaxing from the upward state", "methods_and_checks": ["Each is a shorted, periodic stack at 0 K, relaxed in r²SCAN+rVV10 in VASP from one domain, with interfaces that the learned potential PET-MAD proposed. The other methods are single points on that structure. The electrodes are strained onto the film, by amounts and in cells that can differ between members. An alloy is one ordered arrangement. A stack with an electrode of pure Fe, Co or Ni has collinear spin, and any other has no spin, even if it's magnetic. The barriers' changes on switching also miss our mark. Eight are a mean of 0.7 eV (130%) from measured ones, which is worse than guessing no change. SrRuO₃'s screening length on BaTiO₃ is 2.1 and 3.4 times two measured ones. An electrode twice as thick moved two stacks' changes by 0.05 eV (14 and 10%). Faces of nearly the same energy can have very different barriers, and the search can miss a lower one. Between HfO₂, Hf₀.₅Zr₀.₅O₂ and ZrO₂ on one electrode, beyond the usual shift between those films, 30% of the barriers differed by over 0.25 eV (14% of their mean), and the worst by 2.5 eV, which can reverse the change on switching. So such a difference may come from the face that was found, and not from the film or electrode."], "members": [{"member": "BaTiO₃", "note": "Its cell has 16 Å², with an electrode strained by up to 0%. It has doubts on the k-mesh. ", "r²SCAN+rVV10": 0.81}, {"member": "KNbO₃", "note": "Its cell has 16 Å², with an electrode strained by up to 0%. It has doubts on the k-mesh. ", "r²SCAN+rVV10": 0.94}, {"member": "PbTiO₃", "note": "Its cell has 15 Å², with an electrode strained by up to 3%. It has doubts on the k-mesh and spin. ", "r²SCAN+rVV10": 0.93}, {"member": "PbZr₀.₅Ti₀.₅O₃", "note": "Its cell has 32 Å², with an electrode strained by up to 0%. It has doubts on the k-mesh. ", "r²SCAN+rVV10": 1.07}]}, {"quantity": "the top electrode's electron barrier with the polarisation pointing away from it, less that with it pointing towards it, in eV", "methods_and_checks": ["Each is a shorted, periodic stack at 0 K, relaxed in r²SCAN+rVV10 in VASP from one domain, with interfaces that the learned potential PET-MAD proposed. The other methods are single points on that structure. The electrodes are strained onto the film, by amounts and in cells that can differ between members. An alloy is one ordered arrangement. A stack with an electrode of pure Fe, Co or Ni has collinear spin, and any other has no spin, even if it's magnetic. A barrier is the distance from the Fermi level to the film's band edge, extrapolated to its outermost cations along the straight line of the electrostatic potential at its middle's atoms, whose slope is the field. In a polar (001) fluorite that line is fitted with a tail from each face, which falls to 31% a plane, so its field is the one that the middle would have without the faces' distortions. A cubic electrode on a perovskite starts from one registry in both polarities, and otherwise each polarity has its own lowest interfaces. A change in their bonding can outweigh the imperfect screening, and reverse the sign. The barriers' changes on switching also miss our mark. Eight are a mean of 0.7 eV (130%) from measured ones, which is worse than guessing no change. SrRuO₃'s screening length on BaTiO₃ is 2.1 and 3.4 times two measured ones. An electrode twice as thick moved two stacks' changes by 0.05 eV (14 and 10%). Faces of nearly the same energy can have very different barriers, and the search can miss a lower one. Between HfO₂, Hf₀.₅Zr₀.₅O₂ and ZrO₂ on one electrode, beyond the usual shift between those films, 30% of the barriers differed by over 0.25 eV (14% of their mean), and the worst by 2.5 eV, which can reverse the change on switching. So such a difference may come from the face that was found, and not from the film or electrode."]}, {"quantity": "the top electrode's effective screening length, in Å", "methods_and_checks": ["Each is a shorted, periodic stack at 0 K, relaxed in r²SCAN+rVV10 in VASP from one domain, with interfaces that the learned potential PET-MAD proposed. The other methods are single points on that structure. The electrodes are strained onto the film, by amounts and in cells that can differ between members. An alloy is one ordered arrangement. A stack with an electrode of pure Fe, Co or Ni has collinear spin, and any other has no spin, even if it's magnetic. A barrier is the distance from the Fermi level to the film's band edge, extrapolated to its outermost cations along the straight line of the electrostatic potential at its middle's atoms, whose slope is the field. In a polar (001) fluorite that line is fitted with a tail from each face, which falls to 31% a plane, so its field is the one that the middle would have without the faces' distortions. The effective screening length is ε₀ times the barrier's change on switching, over the displacement field's. A cubic electrode on a perovskite starts from one registry in both polarities, and otherwise each polarity has its own lowest interfaces. A change in their bonding can outweigh the imperfect screening, and reverse the sign. The barriers' changes on switching also miss our mark. Eight are a mean of 0.7 eV (130%) from measured ones, which is worse than guessing no change. SrRuO₃'s screening length on BaTiO₃ is 2.1 and 3.4 times two measured ones. An electrode twice as thick moved two stacks' changes by 0.05 eV (14 and 10%). Faces of nearly the same energy can have very different barriers, and the search can miss a lower one. Between HfO₂, Hf₀.₅Zr₀.₅O₂ and ZrO₂ on one electrode, beyond the usual shift between those films, 30% of the barriers differed by over 0.25 eV (14% of their mean), and the worst by 2.5 eV, which can reverse the change on switching. So such a difference may come from the face that was found, and not from the film or electrode."]}, {"quantity": "the field along the polarisation, in MV/cm", "methods_and_checks": ["Each is a shorted, periodic stack at 0 K, relaxed in r²SCAN+rVV10 in VASP from one domain, with interfaces that the learned potential PET-MAD proposed. The other methods are single points on that structure. The electrodes are strained onto the film, by amounts and in cells that can differ between members. An alloy is one ordered arrangement. A stack with an electrode of pure Fe, Co or Ni has collinear spin, and any other has no spin, even if it's magnetic. A barrier is the distance from the Fermi level to the film's band edge, extrapolated to its outermost cations along the straight line of the electrostatic potential at its middle's atoms, whose slope is the field. In a polar (001) fluorite that line is fitted with a tail from each face, which falls to 31% a plane, so its field is the one that the middle would have without the faces' distortions. A cubic electrode on a perovskite starts from one registry in both polarities, and otherwise each polarity has its own lowest interfaces. A change in their bonding can outweigh the imperfect screening, and reverse the sign. The barriers' changes on switching also miss our mark. Eight are a mean of 0.7 eV (130%) from measured ones, which is worse than guessing no change. SrRuO₃'s screening length on BaTiO₃ is 2.1 and 3.4 times two measured ones. An electrode twice as thick moved two stacks' changes by 0.05 eV (14 and 10%). Faces of nearly the same energy can have very different barriers, and the search can miss a lower one. Between HfO₂, Hf₀.₅Zr₀.₅O₂ and ZrO₂ on one electrode, beyond the usual shift between those films, 30% of the barriers differed by over 0.25 eV (14% of their mean), and the worst by 2.5 eV, which can reverse the change on switching. So such a difference may come from the face that was found, and not from the film or electrode."]}]}